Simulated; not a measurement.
{"formula": "CsNaNpBr5", "space_group": "C2/c", "property": "magnetic ground state among collinear orders", "method": {"name": "r²SCAN+U (U = 1 eV on Np)", "program": "dft", "known_error": "Our tests don't give its error for the magnetic order of a compound of Np or Pu, and it can choose the wrong order, or give one to a crystal that really has none."}, "notes": ["The moments are spins alone, and a site's is that within a sphere whose radius is about 0.4 of its atom's shortest bond.", "The values with spin–orbit coupling rest on a further run, with no atom moved and the spins started along c. All the others leave it out. A small change in an actinide's spin doesn't show that the coupling matters little.", "The moments on neptunium are the spins alone, without the orbital moment, which opposes the spin and is usually as large or larger. The real moments on neptunium, and their order, may be quite different, or they may vanish.", "With spin–orbit coupling a gap in r²SCAN+U is usually too narrow, so it needn't be nearer the real one than the gap without."], "caution": "Some of these results are doubtful; see the notes after them.", "structure": {"cell": {"a": 9.517, "b": 13.653, "c": 10.879, "beta": 109.79}, "sites": [["Cs", "4e", 0, 0.3454, 0.25], ["Na", "4e", 0, 0.6819, 0.25], ["Np", "4a", 0, 0, 0], ["Br", "4e", 0, 0.078, 0.25], ["Br", "8f", 0.1038, 0.1953, 0.5912], ["Br", "8f", 0.1911, 0.4428, 0.9478]], "relaxed_in": "r²SCAN+U (U = 1 eV on Np)", "starting_structure": "a calculated one from the Alexandria database"}, "values": {"magnetic_order": "ferromagnetic", "kind_of_order_is_decided_in_this_method": false, "net_moment_μB_per_formula_unit": 4.0, "magnetisation_T": 0.14, "site_moments_μB": {"Np": 3.78}, "with_spin_orbit": {"sizes_of_spin_moments_μB": {"Np": 3.65}, "net_spin_moment_μB_per_formula_unit": 3.88}, "without_it_on_the_same_k_points": {"sizes_of_spin_moments_μB": {"Np": 3.78}, "net_spin_moment_μB_per_formula_unit": 4.0}, "list_of_orders": [{"order": "spins opposed in none of the Np–Np pairs at 5.44 Å and all at 8.32 Å", "energy_meV_per_magnetic_atom": -1.1}, {"order": "spins opposed in half of the Np–Np pairs at 5.44 Å and all at 8.32 Å", "energy_meV_per_magnetic_atom": -1.1}, {"order": "spins opposed in half of the Np–Np pairs at 5.44 Å and none at 8.32 Å", "energy_meV_per_magnetic_atom": -1.0}, {"order": "spins opposed in all of the Np–Np pairs at 5.44 Å and none at 8.32 Å", "energy_meV_per_magnetic_atom": -0.3}, {"order": "parallel spins", "energy_meV_per_magnetic_atom": 0}]}, "ground_state": {"method": "r²SCAN+U", "program": "dft", "energy_above_hull_meV_per_atom": 49}, "notes_on_the_results": {"notes": ["By their coarse meshes of k-points, the list's energies can be several meV off.", "The magnetic order is undecided, since the lowest states are too close to rank with confidence. One of them has opposed spins and no net moment, and the values are for another.", "This is the lowest state found from six collinear starts. The list's distances and energies, per Np, are from rougher runs with fewer k-points, on the structure relaxed from parallel spins. With the full k-points, and relaxed only where that promised a gain, the best other state lies within 0.1 meV per Np of it. In the rougher runs, an opposed order at −0.3 meV per Np has a gap in r²SCAN+U that is 0.15 eV wider than parallel spins'. The list leaves out further states, from −0.3 up.", "The electrons with a U may settle in several states, and this is the lowest that a search found in this cell."]}}